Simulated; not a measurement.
{"formula": "ZrVCo", "space_group": "Amm2", "property": "plasma frequency and Fermi velocity", "method": {"name": "r²SCAN", "program": "The DFT code and BoltzTraP2 26.3.1", "known_error": "In our tests on 28 metals, its plasma frequencies missed the measured ones by 13% in the median and were mostly too high, most of all in the magnets Fe and FeSn, at 1.7 and 2.6 times the measured."}, "notes": ["BoltzTraP2 interpolated the bands from 3324 irreducible k-points. The sums over the Fermi surface are at 300 K, without spin–orbit coupling, averaged over magnetic domains. The plasma frequency is Drude's, unscreened. All electrons are taken to have one mean free path λ, which isn't calculated. Correlations that make electrons heavier are left out.", "These are the figures of the magnetic order that is given, and can change much with that order.", "The remaining notes are on the crystal's structure and ground state.", "r²SCAN puts the magnetic metals Cr, Fe and Co too low in energy beside many of their compounds, so one that has been made can seem unstable, most of all where that element is among its competing phases."], "caution": "The crystal's structure or ground state is in some doubt; see the notes after the results.", "values": {"plasma_frequency_eV": 1.4, "rms_fermi_velocity_1e5_m_per_s": 1.22, "resistivity_times_mean_free_path_1e-16_ohm_m2": 34.3, "lowest_plasma_frequency_eV": 1.21, "highest_plasma_frequency_eV": 1.62, "resistivity_times_mean_free_path_along_best_axis_1e-16_ohm_m2": 28.0, "resistivity_times_mean_free_path_along_worst_axis_1e-16_ohm_m2": 42.8}, "structure": {"cell": {"a": 8.005, "b": 5.104, "c": 8.799}, "sites": [["Zr", "4c", 0.1964, 0, 0], ["Zr", "4c", 0.3221, 0, 0.3307], ["V", "4c", 0.2636, 0, 0.6633], ["V", "4d", 0, 0.2461, 0.2571], ["Co", "2a", 0, 0, 0.5032], ["Co", "2b", 0.5, 0, 0.8369], ["Co", "4e", 0.5, 0.2459, 0.08]], "relaxed_in": "r²SCAN", "starting_structure": "a calculated one from the Materials Project"}, "ground_state": {"method": "r²SCAN", "program": "dft", "energy_above_hull_meV_per_atom": 61, "magnetic_order": "antiferromagnetic"}, "notes_on_the_results": {"notes": ["The plasma frequency is 1.62 eV along c, 1.33 along a and 1.21 along b, with a root mean square of 1.40. On their own k-mesh, these sums have 0.76 states per eV and atom at the Fermi level.", "The resistivity times λ is 28.0 × 10⁻¹⁶ Ω m² along c, 35.4 along a and 42.8 along b, with a harmonic mean of 34.3.", "The remaining notes are on the crystal's structure and ground state.", "Learned potentials relaxed some other structures of this formula and put them higher, and DFT didn't calculate them, so one may still be lower.", "DFT often gives a metal weak moments that the real one lacks, so this one's may not be real.", "In its magnetic order, a distortion strains the crystal by up to 0.2%, which is averaged out in the structure that is given."]}, "run_times": {"this_property": ["r²SCAN single point with band energies, 30 runs (24 atoms, 240 k-points, spin-polarised): from 3.6 min (bands at 73 k-points) to 7.8 min (bands at 160 k-points) on 16 vCPUs (AMD EPYC), summing to 3.0 h.", "BoltzTraP2, band interpolation and Boltzmann transport, 4 runs (24 atoms): from 6 s (38 bands, 174 irreducible k-points) to 15 s (38 bands, 1,222 irreducible k-points) on 4 vCPUs, summing to 35 s.", "BoltzTraP2, band interpolation and Boltzmann transport (24 atoms, 38 bands, 3,324 irreducible k-points): 43 s on 32 vCPUs (Intel Xeon).", "Together these used 48 vCPU-hours."]}}